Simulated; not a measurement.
{"material": "A free film of monoclinic (P2₁/c) Hf0.5Zr0.5O2 with (-111) faces, 8 layers of cations thick, at its crystal's own lattice, with 4 × (O replaced by 2 F) on each face of the cell", "series": ["A free film of monoclinic (P2₁/c) Hf0.5Zr0.5O2 with (-111) faces, 8 layers of cations thick, at its crystal's own lattice, with both faces ended alike. What changes is the ending.", "A free film of monoclinic (P2₁/c) Hf0.5Zr0.5O2 with (-111) faces, at its crystal's own lattice, with 4 × (O replaced by 2 F) on each face of the cell. What changes is the thickness.", "A free film of a compound in the phase monoclinic (P2₁/c) with (-111) faces, 8 layers of cations thick, at its crystal's own lattice, with 4 × (O replaced by 2 F) on each face of the cell. What changes is the compound.", "A free film of Hf0.5Zr0.5O2 with faces that come from the fluorite cube's {111}, 8 layers of cations thick, at its crystal's own lattice, with 4 × (O replaced by 2 F) on each face of the cell. What changes is the phase and its face."], "method": "Plane-wave PAW DFT in VASP 6.6.1, with static nuclei and a 600 eV cutoff, on a neutral periodic film of Zr16Hf16O56F16 with 14 Å of vacuum and a dipole correction. It was cut from the crystal's r²SCAN+rVV10 structure (indexed on a cell of 5.107, 5.209 and 5.268 Å at 90.0°, 99.2° and 90.0°), with a face of 6.726 × 7.295 Å at 63.6°. Hf and Zr fill alternate planes, which cross the film. Energies are on a 1×2 k-mesh that is shifted off Γ. Levels are on a 2×2 one with Γ, which can miss a band's edge, and so are HSE06's energies, as differences from r²SCAN+rVV10's. One-shot HSE06 is HSE06's energy and levels on r²SCAN+rVV10's orbitals, without self-consistency. There is no vibrational energy, substrate or electrode. The learned potential PET-MAD, with an electrostatic term of ours, relaxed 2323 arrangements of a face on 1 cut of the crystal, with the inside held, and then 45 whole films. It also relaxed 21 starts made from the forms that like films take at another thickness or strain, in a smaller cell or in a like compound, or from its own with Hf and Zr exchanged. This film comes from such a start. With steps from PET-MAD, r²SCAN+rVV10 relaxed 10 structures, and this is the lowest that keeps the phase. The others ended +0.08, +0.09, +0.10, +0.10, +0.15, +0.17, +0.35, +0.59 and +0.62 eV from it. No larger cell was searched, and no other phase unless this film or a like one fell into it. Every atom was free, with no symmetry. The other functionals' values are single points on that structure and on its crystal's. By our own marks, a film keeps its phase if at most a twentieth of its middle layers' bonds break, as few are new, and as vectors they lie within 0.42 Å of the crystal's on average. A bond that moves by over 1.2 Å counts as broken.", "known_errors": ["We have no measured energy for this sort of ending.", "The crystals' ionisation energies in HSE06, one-shot or self-consistent, against 9 from photoemission on oxides and GaN: 7% off on average (our mark is 10%), and 3 are too large in size; the changes between them are 71% off (mark 50%), and 24 of 27 go the right way. This missed our marks.", "A search with twice the effort, from another seed, found a lower form, by over 0.02 J/m², in 3 of 34 films with an ending or moved ions that keep their phase. The largest gain was 0.09 J/m², or 8% of their mean surface energy.", "The records give the forms so found, but a film with no such start may have missed as much.", "In PBEsol, Quantum ESPRESSO's energies for each area differ from VASP's by 1.1% on average, in 82 of our bare films.", "On average over the 306 of our bare Hf0.5Zr0.5O2 films that had both, one-shot HSE06 differs from self-consistent HSE06 by 0.2% in the energy for each area, +0.05 eV (+0.6%) in the ionisation energy and +0.13 eV (+2.4%) in the gap."], "thickness_at_the_crystal's_density_nm": 2.52, "r²SCAN+rVV10_phase": "Of the 134 bonds that its middle has as cut, it has broken 0, and it has made 0 new. As vectors they lie 0.02 Å from the crystal's. The coordination there is 6.7. So it keeps its phase.", "energies": {"about": "The film's energy over that of its crystal and the gases, for the area of its two faces, so it's their mean. The cell takes up 16 HF and gives off 8 H2O, as free molecules at 0 K.", "surface_energy_J_per_m2": {"r²SCAN+rVV10": -1.113, "r²SCAN": -1.223, "PBEsol": -0.969, "LDA": -1.217, "one-shot HSE06": -0.979}, "the_compound's_usual_phase": "monoclinic (P2₁/c)", "the_film's_energy_over_that_phase's_crystal_and_the_gases_meV_per_cation": {"r²SCAN+rVV10": -190.8, "r²SCAN": -209.8, "PBEsol": -166.2, "LDA": -208.7, "one-shot HSE06": -167.9}, "coverage": "9.10 × (O replaced by 2 F) per nm²", "energy_of_the_change_from_the_bare_film_eV": {"for": "each (O replaced by 2 F)", "r²SCAN+rVV10": -1.743, "r²SCAN": -1.659, "PBEsol": -1.437, "LDA": -1.754, "one-shot HSE06": -1.413, "methods_agree_on_the_sign": "yes"}}, "r²SCAN+rVV10_stress": {"about": "The film's stress beyond its crystal's, as the mean of its two faces. It's positive where a face would shrink, and x is along the cell's first axis.", "surface_stress_N_per_m": {"xx": -0.52, "yy": -1.47, "xy": -0.58}}, "levels_eV": {"the_top's_vacuum_over_the_bottom's": {"r²SCAN+rVV10": 0.01, "r²SCAN": 0.01, "PBEsol": 0.02, "LDA": 0.0}, "about_the_edges": "Against the vacuum beside each face. The film's own edges are its last filled and first empty levels, wherever in the film they lie. The crystal's edges are those of the bulk, placed by the mean potential at the middle layers' cations, so they leave out surface states and confinement.", "the_film's_own_edges": {"r²SCAN+rVV10": {"top": {"ionisation_energy": 9.61, "electron_affinity": 5.3}, "bottom": {"ionisation_energy": 9.6, "electron_affinity": 5.3}, "gap": 4.31}, "one-shot HSE06": {"top": {"ionisation_energy": 10.34, "electron_affinity": 4.85}, "bottom": {"ionisation_energy": 10.34, "electron_affinity": 4.85}, "gap": 5.49}}, "the_crystal's_edges": {"r²SCAN+rVV10": {"top": {"ionisation_energy": 9.6, "electron_affinity": 5.33}, "bottom": {"ionisation_energy": 9.59, "electron_affinity": 5.32}, "gap": 4.27}, "one-shot HSE06": {"top": {"ionisation_energy": 10.33, "electron_affinity": 4.88}, "bottom": {"ionisation_energy": 10.32, "electron_affinity": 4.88}, "gap": 5.44}}, "change_in_the_crystal's_ionisation_energy_from_the_bare_film_as_the_faces'_mean": {"r²SCAN+rVV10": 2.37, "one-shot HSE06": 2.37, "methods_agree_on_the_sign": "yes"}}, "r²SCAN+rVV10_structure": {"about": "Coordinations are Hoppe's effective ones, with their weighted bond lengths. An anion's charge is Bader's, with its hydrogens'. A face's anions are those down to 1.2 Å under its outer layer of cations.", "space_group_within_0.05_A": "P1", "its_cut_leaves_two_like_faces": true, "the_crystal": {"coordination": 6.7, "bond_A": 2.134, "bader_charge_e": 2.67, "anions": ["4 O on 3 cations at 2.09 Å, -1.31 e", "4 O on 4 cations at 2.20 Å, -1.36 e"]}, "layers_of_cations_from_the_top": {"coordination": [6.7, 6.8, 6.7, 6.7, 6.7, 6.7, 6.8, 6.6], "bond_A": [2.107, 2.132, 2.132, 2.134, 2.134, 2.132, 2.133, 2.107], "bader_charge_e": [2.73, 2.68, 2.66, 2.67, 2.67, 2.66, 2.68, 2.73]}, "spacings_between_them_A": [3.304, 3.15, 3.151, 3.148, 3.151, 3.15, 3.306], "their_changes_from_the_crystal's_percent": [5.0, 0.1, 0.1, 0.0, 0.1, 0.1, 5.1], "each_face's_anions_and_any_foreign_ones_inside": {"top": ["2 F on 1 cation at 1.89 Å, -0.65 e", "3 F on 2 cations at 2.14 Å, -0.74 e", "2 F on 3 cations at 2.27 Å, -0.77 e", "2 O on 3 cations at 2.06 Å, -1.25 e", "2 O on 4 cations at 2.20 Å, -1.33 e"], "bottom": ["2 F on 1 cation at 1.88 Å, -0.65 e", "2 F on 2 cations at 2.14 Å, -0.72 e", "3 F on 3 cations at 2.27 Å, -0.77 e", "2 O on 3 cations at 2.06 Å, -1.26 e", "2 O on 4 cations at 2.20 Å, -1.33 e"], "inside": ["2 F on 3 cations at 2.29 Å, -0.79 e"]}, "cell_A": [[6.726, 0.0, 0.0], [3.239, 6.537, 0.0], [0.0, 0.0, 41.1]], "fractional_positions": {"F": "0.5705 0.1199 0.8302; 0.7098 0.4989 0.8104; 0.2869 0.6249 0.8031; 0.3843 0.9136 0.8008; 0.8960 0.0877 0.7946; 0.5146 0.3802 0.7630; 0.1955 0.7992 0.7526; 0.8018 0.0711 0.7385; 0.9974 0.7193 0.2613; 0.6129 0.9944 0.2476; 0.2922 0.4112 0.2379; 0.8997 0.7024 0.2055; 0.4234 0.8806 0.1995; 0.5231 0.1723 0.1972; 0.0973 0.2939 0.1894; 0.2260 0.6808 0.1698", "O": "0.2311 0.2797 0.7860; 0.7858 0.7782 0.7799; 0.8742 0.4365 0.7515; 0.4350 0.9780 0.7457; 0.1678 0.5024 0.7222; 0.5390 0.6197 0.7134; 0.0829 0.1452 0.7087; 0.7800 0.7926 0.6961; 0.5043 0.1677 0.6875; 0.1818 0.8163 0.6756; 0.7428 0.3382 0.6707; 0.0986 0.4584 0.6618; 0.4835 0.8641 0.6453; 0.8415 0.9899 0.6368; 0.3971 0.5145 0.6315; 0.0835 0.1598 0.6203; 0.8065 0.5347 0.6092; 0.4858 0.1848 0.5993; 0.0478 0.7077 0.5946; 0.4023 0.8301 0.5849; 0.7890 0.2272 0.5687; 0.1463 0.3560 0.5599; 0.7019 0.8817 0.5545; 0.3897 0.5267 0.5442; 0.1117 0.9009 0.5325; 0.7905 0.5510 0.5226; 0.3524 0.0743 0.5177; 0.7052 0.1986 0.5082; 0.0947 0.5932 0.4922; 0.4509 0.7229 0.4833; 0.0067 0.2483 0.4779; 0.6941 0.8933 0.4675; 0.4162 0.2674 0.4557; 0.0951 0.9176 0.4460; 0.6572 0.4410 0.4412; 0.0108 0.5646 0.4318; 0.3975 0.9615 0.4155; 0.7559 0.0893 0.4064; 0.3109 0.6149 0.4013; 0.9996 0.2597 0.3908; 0.7223 0.6347 0.3796; 0.3999 0.2849 0.3690; 0.9619 0.8076 0.3642; 0.3163 0.9283 0.3550; 0.7020 0.3333 0.3388; 0.0604 0.4595 0.3303; 0.6159 0.9827 0.3248; 0.3011 0.6268 0.3126; 0.0252 0.0013 0.3038; 0.7130 0.6540 0.2918; 0.2647 0.1769 0.2879; 0.6320 0.2905 0.2787; 0.3650 0.8235 0.2548; 0.9224 0.3626 0.2488; 0.0104 0.0195 0.2204; 0.5689 0.5180 0.2149", "Hf": "0.5812 0.0872 0.7849; 0.5591 0.6502 0.7730; 0.8900 0.4837 0.7003; 0.8565 0.0290 0.6880; 0.2042 0.8494 0.6237; 0.1603 0.3999 0.6134; 0.5057 0.2165 0.5470; 0.4654 0.7664 0.5365; 0.8106 0.5831 0.4705; 0.7696 0.1332 0.4598; 0.1163 0.9498 0.3937; 0.0751 0.4989 0.3835; 0.4213 0.3175 0.3167; 0.3790 0.8697 0.3053; 0.7008 0.6738 0.2397; 0.7020 0.2301 0.2310", "Zr": "0.0964 0.5693 0.7702; 0.0972 0.1254 0.7611; 0.4218 0.9274 0.6953; 0.3793 0.4790 0.6841; 0.7256 0.2992 0.6171; 0.6841 0.8475 0.6070; 0.0315 0.6641 0.5407; 0.9900 0.2138 0.5303; 0.3356 0.0311 0.4641; 0.2950 0.5804 0.4537; 0.6408 0.3976 0.3872; 0.5965 0.9476 0.3770; 0.9450 0.7683 0.3124; 0.9113 0.3132 0.3004; 0.2423 0.1450 0.2273; 0.2173 0.7091 0.2150"}}, "run_times": ["a crystal's r²SCAN+rVV10 relaxation in VASP, with steps from PET-MAD (12 atoms): 255 s on 16 vCPUs (AMD EPYC).", "a search of the faces with the learned potential PET-MAD, 5 runs (96 to 104 atoms): 241 to 888 s each on 16 vCPUs (AMD EPYC, Intel Xeon).", "a film's r²SCAN+rVV10 relaxation in VASP, with steps from PET-MAD, 17 runs (96 to 104 atoms): 877 to 2,773 s each on 32 vCPUs (AMD EPYC, Intel Xeon).", "relaxations with the learned potential PET-MAD, 5 runs (96 to 104 atoms): 78 to 165 s each on 8 vCPUs (AMD EPYC, Intel Xeon).", "a film's single points in VASP, in r²SCAN+rVV10, r²SCAN, PBEsol and the LDA, with Bader's charges by critic2, 2 runs (96 to 104 atoms): 2,022 to 2,896 s each on 32 vCPUs (Intel Xeon).", "a film's one-shot HSE06 single point in VASP, after one in r²SCAN+rVV10, 2 runs (96 to 104 atoms): 2,191 to 3,794 s each on 32 vCPUs (AMD EPYC).", "a crystal's single points in VASP, in r²SCAN+rVV10, r²SCAN, PBEsol and the LDA, with Bader's charges by critic2 (12 atoms): 233 s on 8 vCPUs (AMD EPYC).", "a crystal's one-shot HSE06 single point in VASP, after one in r²SCAN+rVV10, 2 runs (12 atoms): 210 to 269 s each on 8 vCPUs (AMD EPYC).", "a crystal's single points in VASP, in r²SCAN+rVV10, r²SCAN, PBEsol and the LDA, with Bader's charges by critic2 (12 atoms): 322 s on 16 vCPUs (AMD EPYC).", "a molecule's r²SCAN+rVV10 relaxation in VASP, and its single points in the other functionals, 2 runs (2 to 3 atoms): 457 to 496 s each on 16 vCPUs (AMD EPYC)."]}